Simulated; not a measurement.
{"step": "MoOI4* → MoOI3* + I*", "face": "Mo₅Si₃(110)", "about": "Part of a network of reactions for the thermal atomic layer deposition of Mo5Si3 on itself. The slab was cut from the crystal at rev-vdW-DF2's lattice (a = 9.661, c = 4.905 Å), and is 6.8 Å thick, with its lowest 39% of atoms held and Si outermost. In rev-vdW-DF2 it had the lowest surface energy of 18 endings of 3 low-index faces that aren't polar, each in its smallest cell, at chemical potentials midway between those of the film's equilibria with its two neighbouring solids. In rev-vdW-DF2's tests of this slab with Cl, CO and an adatom, a finer k-mesh than the energies' moved an energy of adsorption by up to 0.01 eV (0.7%), a wider cell (where the site was the same) by 0.010 eV (0.5%), and more held layers by 0.11 eV (5.8%), where the percentages are of those energies' mean size.", "method": "Plane-wave PAW DFT in our DFT code. rev-vdW-DF2 made the structures and vibrations, from starts that learned potentials proposed, and r²SCAN+rVV10, optB88-vdW and RPBE are single points on those structures. optB88-vdW is close kin to rev-vdW-DF2, so their agreement shows little, and RPBE has no dispersion, so it binds large fragments too weakly. A star marks what is adsorbed. Each fragment is alone in its cell on a clean face, where a film that grows is crowded and rough. Energies are electronic, with no zero-point energy unless they say so. The slab is Mo30Si24, with its lowest 21 atoms held, in a cell of 1.01 nm² by 25 Å, with a dipole correction. Its k-mesh is 2×2 shifted for structures and 3×3 for energies, which are extrapolated from a Gaussian smearing of 0.2 eV. Each energy had a search for lower electronic states. rev-vdW-DF2's also tested for a magnet, and the other methods have spin only where it found one. Wavenumbers are with the slab held still, so by the reduced mass the stretch of a bond to one of its atoms is too low, by up to about half where that atom is much the lighter. Reactants and products are each at their lowest found, and apart, from runs that aren't among those timed here. Free molecules and solids were relaxed in rev-vdW-DF2 too, in cells and meshes of their own, and each method has one cutoff for them and the slab. Atoms count as bonded within 1.22 times the sum of their covalent radii plus 0.1 Å, and hollows of different stacking aren't told apart.", "search": "The learned potential PET-MAD began 18 scans and 40 guesses with the bonds half made, and refined the lowest, which it also tried at 24 other places. Another learned potential climbed from 32 copies of the lowest tops. A second search began from a low pose of MoOI4* that DFT had relaxed, and DFT also tried pulling that apart. DFT tried 5 of the lowest paths, and a lower one may exist. Moves between sites and conformers are taken to be faster than the step. One calculator jumped between all these structures, which is the likely cause of any warning on its trajectory's energy.", "known_errors": ["Against 15 barriers of small molecules on Ru, Rh, Ir and NiAl, derived from measurements (three are those of functionals that match molecular beams, one of them RPBE), the mean absolute error was 0.41 eV (46% of the mean size) in rev-vdW-DF2, 0.50 (55%) in r²SCAN+rVV10, 0.35 (39%) in optB88-vdW and 0.16 (18%) in RPBE. On average rev-vdW-DF2 put the 7 from the gas 0.56 eV (77%) too low, the 5 splittings on the surface 0.29 eV (31%) too low and the 3 recombinations 0.28 eV (22%) too high. In rev-vdW-DF2, 29 differences between them of over 0.2 eV (0.87 on average) were 58% off, and 86% had the right sign. So rev-vdW-DF2 missed our pass mark (0.2 eV and 25%, with differences under 50% off and 85% right in sign). RPBE met it. Trends between faces are barely tested. No measured case had a halogen, a precursor or a large ligand, or was on Mo or a silicide.", "In all 26 whole reactions that were checked against tabulated enthalpies (of metal halides, carbonyls and RuO₄), all four methods put the way from the gaseous precursor to the film too far uphill, by a mean 1.6 to 1.9 eV a molecule (47% to 57% of the mean size). Their spread doesn't show this error, and how it's shared among the steps is unknown.", "A random 162 steps were searched again on PET-MAD alone, about three times as hard and from another seed. In rev-vdW-DF2 its top was over 0.1 eV lower (about 14% of a typical barrier) in 24, and that much higher in 11. Only 10 of the lower ones were converged saddles that lead to the products, and those were at most 0.5 eV lower.", "As a test of the program alone, VASP made r²SCAN+rVV10 single points on the same structures for 1099 steps of smaller fragments without spin. Its barriers differed from our DFT code's by a mean 0.004 eV (0.6% of their mean size), and by at most 0.03."], "outcome": "The top is a saddle that was converged on DFT's forces, with a negative curvature along its mode. DFT relaxations from its two sides gave the structures before and after it. Those could stop at 0.05 eV/Å, so either may be a shelf and no true minimum.", "top_above_the_reactants_eV": {"rev-vdW-DF2": 0.06, "r²SCAN+rVV10": 0.06, "optB88-vdW": 0.05, "RPBE": 0.06, "range": "0.01 eV, of values near zero (0.01 eV without RPBE)"}, "top_above_the_free_molecule_eV": {"rev-vdW-DF2": -4.52, "r²SCAN+rVV10": -4.85, "optB88-vdW": -4.35, "RPBE": -2.3, "range": "2.55 eV, 64% of their mean size (0.50 eV without RPBE)", "signs": "agree"}, "reaction_energy_eV": {"rev-vdW-DF2": -1.3, "r²SCAN+rVV10": -1.35, "optB88-vdW": -1.29, "RPBE": -1.24, "range": "0.11 eV, 8% of their mean size (0.06 eV without RPBE)", "signs": "agree"}, "rates": {"about": "By transition-state theory, at kT/h over the highest in free energy of the top and the two sides, with no tunnelling, diffusion or count of equivalent paths. Where two fragments meet, a constant is per site, and is to be multiplied by both coverages. The adsorbate's atoms vibrate harmonically on a rigid slab, with imaginary modes and those under 50 cm⁻¹ raised to that, which understates the entropy of what is loosely bound.", "°C": [200, 300, 400], "forward": {"rev-vdW-DF2_zero_point_change_to_the_top_eV": -0.01, "rev-vdW-DF2_prefactor_over_the_top_at_300_°C_per_s": "3.1e+12", "log10_rate_constant_per_s": {"rev-vdW-DF2": [11.9, 12.0, 12.1], "r²SCAN+rVV10": [11.9, 12.1, 12.1], "optB88-vdW": [12.0, 12.1, 12.2], "RPBE": [12.0, 12.1, 12.1], "range": [0.1, 0.1, 0.1], "range_without_RPBE": [0.1, 0.1, 0.1]}}, "backward": {"rev-vdW-DF2_zero_point_change_to_the_top_eV": -0.01, "rev-vdW-DF2_prefactor_over_the_top_at_300_°C_per_s": "3.8e+12", "log10_rate_constant_per_s": {"rev-vdW-DF2": [-1.8, 0.7, 2.5], "r²SCAN+rVV10": [-2.3, 0.3, 2.1], "optB88-vdW": [-1.7, 0.8, 2.6], "RPBE": [-1.1, 1.3, 3.0], "range": [1.2, 1.0, 0.9], "range_without_RPBE": [0.6, 0.5, 0.5]}}, "from_the_gas": {"about": "Of an ideal gas that is trapped at every collision, and then either leaves or takes this step, on 15 sites a nm².", "collisions_per_site_and_s_at_10_Pa": [3200.0, 2900.0, 2700.0], "log10_chance_per_collision": {"rev-vdW-DF2": [0.0, 0.0, 0.0], "r²SCAN+rVV10": [0.0, 0.0, 0.0], "optB88-vdW": [0.0, 0.0, 0.0], "RPBE": [0.0, 0.0, 0.0], "range": [0.0, 0.0, 0.0], "range_without_RPBE": [0.0, 0.0, 0.0]}}}, "in_rev-vdW-DF2": {"apart": {"MoOI4*": "Mo to 3 Mo and 3 Si; I to 2 Mo (×2); I to 2 Si; O to 1 Si", "MoOI3*": "Mo to 3 Mo and 3 Si; I to 2 Mo (×2); O to 1 Si", "I*": "I to 2 Mo"}, "along_the_path": {"before": {"eV_against_the_top_on_the_structures_mesh": -0.06, "parting_Mo1–I4_Å": 2.97, "bonded": "Mo to 2 Mo and 3 Si; I to 2 Mo (×2); I to 2 Si; O to 1 Si"}, "top": {"eV_against_the_top_on_the_structures_mesh": 0.0, "parting_Mo1–I4_Å": 3.38, "bonded": "Mo to 3 Mo and 3 Si; I to 2 Mo (×2); I to 2 Si; O to 1 Si"}, "after": {"eV_against_the_top_on_the_structures_mesh": -0.51, "parting_Mo1–I4_Å": 4.84, "bonded": "Mo to 3 Mo and 3 Si; I to 2 Mo (×2); I to 1 Si; O to 1 Si"}}, "at_the_top": {"bonds_to_the_slab_Å": {"Mo1–Si(s)": [2.51, 2.59, 2.68], "Mo1–Mo(s)": [3.1, 3.3, 3.41], "I2–Mo(s)": [2.77, 2.83], "I4–Si(s)": [2.8, 2.91], "I5–Mo(s)": [2.76, 2.81], "O6–Si(s)": [1.65]}, "own_bonds_Å": {"Mo1–I2": 2.81, "Mo1–I3": 2.84, "Mo1–I4": 3.38, "Mo1–I5": 2.92, "Mo1–O6": 2.06}, "bader_charge_e": -1.55, "bader_charges_e": {"Mo1": 0.88, "I2": -0.25, "I3": -0.38, "I4": -0.26, "I5": -0.19, "O6": -1.34}, "work_function_eV": {"clean": 4.92, "with_it": 5.36}, "d_band_centre_of_the_bonded_atoms_when_clean_eV": -0.34, "largest_move_of_a_slab_atom_Å": 0.25, "wavenumbers_cm-1": "50i 30 39 45 65 71 83 92 100 101 130 134 135 152 199 245 411 672", "structure_Å": "Mo1 0.00 0.00 1.16; I2 2.76 -0.42 1.53; I3 0.24 0.55 3.94; I4 0.05 -3.08 2.57; I5 -0.82 2.79 1.48; O6 -1.97 -0.22 1.70; Mo(s) -0.73 -0.50 -2.02; Si(s) 0.94 1.22 -0.92; Mo(s) -1.79 1.98 -0.97; Mo(s) 1.84 -1.43 -0.89; Si(s) -2.42 -0.56 0.15; Si(s) -0.58 -2.15 0.00; Mo(s) 3.68 0.59 -0.95; Si(s) 1.34 -3.76 0.05; Mo(s) 0.07 3.93 -0.92"}}, "notes": ["No barrier was sought between the gas and its adsorbed state."], "run_times": ["a search for a fragment's poses with the learned potential PET-MAD (60 atoms): 588 s on 16 vCPUs (AMD EPYC).", "a search for a step's saddles with the learned potential PET-MAD, 2 runs (60 atoms): 589 to 1,561 s each on 16 vCPUs (AMD EPYC, Intel Xeon).", "rev-vdW-DF2 search for a saddle and its ends in our DFT code, with the learned potential PET-MAD choosing the steps, 4 runs (60 atoms): 753 to 2,326 s each on 16 vCPUs (Intel Xeon).", "rev-vdW-DF2 relaxation of a slab in our DFT code (54 atoms): 20 s on 16 vCPUs (AMD EPYC).", "rev-vdW-DF2 single point on a slab in our DFT code, with a search for lower electronic states, 3 runs (54 to 60 atoms): 17 to 265 s each on 16 vCPUs (AMD EPYC, Intel Xeon).", "r²SCAN+rVV10 single point on a slab in our DFT code, with a search for lower electronic states, 2 runs (54 to 60 atoms): 51 to 244 s each on 16 vCPUs (AMD EPYC, Intel Xeon).", "optB88-vdW single point on a slab in our DFT code, with a search for lower electronic states, 2 runs (54 to 60 atoms): 41 to 43 s each on 16 vCPUs (Intel Xeon).", "RPBE single point on a slab in our DFT code, with a search for lower electronic states, 2 runs (54 to 60 atoms): 41 to 66 s each on 16 vCPUs (Intel Xeon).", "searches for saddles and their ends with a learned potential, and not DFT (60 atoms): 37 s on one shared H100.", "rev-vdW-DF2 force constants of an adsorbate by finite differences in our DFT code (60 atoms): 1,142 s on 16 vCPUs (Intel Xeon)."]}